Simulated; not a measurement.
{"property": "hyperfine couplings of a paramagnetic defect, as ESR and ENDOR would see them", "host": "bixbyite Y₂O₃", "formula": "Y2O3", "defect": "Al on a site of Y next to Hf on a site of Y", "symbol": "Al_Y–Hf_Y", "charge": 0, "spin_S": "1/2", "lies_on": "site 1 of Y's 2 kinds (6 O at a mean 2.28 Å in the crystal) and site 2 of Y's 2 kinds (6 O at a mean 2.28 Å in the crystal)", "method": "Every coupling is calculated by DFT, and not measured, in the plane-wave PAW program VASP 6.6.1 (a patched build), with the tensors as in Szász, Hornos, Marsman and Gali (Phys. Rev. B 88, 075202). Each is under its method's name: the screened hybrid HSE06; DD-PBE0, an unscreened hybrid with a share of 1/ε∞ = 0.267 of exact exchange (with ε∞ from r²SCAN in our DFT code); the meta-GGA r²SCAN; or the GGA PBEsol. With less exact exchange a trapped carrier tends to spread further. The cell has 160 sites, on r²SCAN's lattice from our DFT code, with the Γ point alone, a cutoff of 400 eV and the PAW files Al_GW, Hf_sv, O and Y_sv. The starting structure and the spin came from an earlier search over sites, shapes and spins, in r²SCAN and HSE06 in our DFT code. HSE06 relaxed it at that spin, aiming at forces under 0.05 eV/Å. Each method was then made self-consistent at that one structure and spin, from HSE06's orbitals. The contact term includes VASP's perturbative term for the core's polarisation at O, which VASP finds with a GGA's potential in every method. It leaves out the frozen core's polarisation at Al, Hf and Y. No quadrupole coupling is given for Hf, as the field gradient there depends too much on the PAW file or on spin–orbit coupling. The calculation is scalar-relativistic, with no spin–orbit coupling, and so has no g shift and no orbital term. It has no vibrations either. Nuclear spins, moments and abundances are from EasySpin's table, after Stone (IAEA INDC(NDS)-0658 and 0650).", "lab_check": "Couplings of a host's own d metal, or of a guest like it, with spin in its d shell are hardly checked, and may be as poor as those of other transition metals. For transition-metal guests' own nuclei, the method missed its check against 28 measured couplings: HSE06's median error in a coupling's size was 39%, with 8 within 30%. DD-PBE0's was 39%, r²SCAN's 51% and PBEsol's 48%. Even the 16 d³ and d⁵ ions of V to Fe, which have little orbital moment, were all too small in size in HSE06, by 30 to 57%. The 5 d⁷ and d⁸ ions of Co, Ni and Cu, whose orbital term is left out, were all too large, by 15 to 216%. For nuclei other than transition-metal guests' own, the method passed its check against 73 measured couplings of 45 centres: HSE06's median error in a coupling's size was 7%, with 65 within 30%. DD-PBE0's was 7%, r²SCAN's 10% and PBEsol's 19%. HSE06's median error in 16 measured quadrupole couplings' sizes was 8%, and 58 of 71 centres had the point group of their source's model. Signs weren't checked, and many of the measured values were read from abstracts or from others' tables. Another 8 measured centres have no finished calculation.", "known_error": "In tests in HSE06 on a few centres, the largest coupling of the atom with the most spin changed by up to 7% in a cell twice as large (5 centres, in SiC, AlN, Si₃N₄ and HfO₂), by up to 3% with a higher cutoff and finer grids (9 centres), and by under 1% when relaxed further (10). In the first two of those tests, weaker couplings changed by up to 11% and 6%. All of those were at the Γ point. For five more centres in smaller cells of InGaZnO₄, In₂O₃ and ZnO, three of them at a mean-value point, the higher cutoff and finer grids changed none by over 4%. In narrower gaps the spin reaches further, and the errors are larger: for Se⁺ in Si, in PBEsol, 512 sites on a mesh changed the nearest Si's coupling by about 20%, and a weaker one by over a factor of two. Each PAW file was tested on a few small radicals or free ions, against all-electron X2C in PySCF in the same functional, with the coupling's operator by our own code. Each isotope below has VASP's error in a for the worst test with s-like spin, and for the worst with pure p or d spin, whose a comes from polarisation alone, where there was such a test. Those errors are percentages of the all-electron HSE06 value, and a positive one lies on the side away from zero. With p or d spin, much of r²SCAN's and PBEsol's difference from HSE06 in a is this error in the core's treatment, so b and the atoms' spins compare the functionals more fairly. The field gradients weren't tested in that way. Quadrupole couplings of B, Zn, Ga, Ge and In may be somewhat off. Searching 61 defects again, with three times the random moves, found a lower state at 7 of their 183 stable charges (4%).", "definitions": "Couplings are for H = S·A·I, with the state's whole spin S, and include the sign of the isotope's magnetic moment. The isotropic part a is the contact term. The axial part b is half of the dipolar principal value of largest size, so an axial tensor has a + 2b along its axis and a − b across it. At g = 2, 28.0 MHz splits a line by 1 mT. Vzz is the electric field gradient's principal value of largest size, and η is |Vxx − Vyy|/|Vzz|. In the methods other than HSE06, b and Vzz are from the principal values whose axes lie nearest to HSE06's. An atom's spin is the net spin, in electrons, of all the space that is nearer to it than to any other atom, so a vacancy's is shared among its neighbours. The parts by angular momentum are those within its PAW sphere, which misses much of a diffuse orbital and can take in some of a neighbour's. Places are in Å from the defect's middle. They and the axes are in the Cartesian frame of the primitive cell below. A small v is a vacancy.", "notes": ["Spin lies in the d shell of Y. Except in high-spin d⁵ and octahedral d³, the missing orbital term can change its couplings by up to a factor of three, or even their sign.", "The quadrupole coupling of Al may be somewhat too small, through its PAW file."], "structure_in_HSE06": {"in_words": "One Al lies 0.53 Å from a 6-fold site of Y, with 4 O at 1.81 to 1.88 Å. One Hf lies on a 6-fold site of Y, with 6 O at 2.00 to 2.20 Å. Those two atoms are 4.08 Å apart.", "atoms_as_element_x_y_z_spin": ["Al 1.31 -0.03 -1.56 0.00", "Hf -1.31 0.03 1.56 0.00", "O 0.43 -1.30 -2.52 0.00", "O 2.65 0.92 -2.31 0.00", "O 2.31 -0.85 -0.23 0.00", "O 0.09 1.30 -2.10 0.04", "O -0.05 1.45 0.90 0.00", "O -0.57 -1.45 0.36 0.00", "O -2.66 0.89 0.24 0.05", "O 0.01 -0.91 2.98 0.00", "O -2.29 1.44 2.93 0.00", "O -2.74 -1.31 2.55 0.00", "Y -1.34 0.11 -3.63 0.20"]}, "spin_on_all_atoms_by_element": {"HSE06": {"Al": 0.0, "Hf": 0.0, "O": 0.38, "Y": 0.62}, "DD-PBE0": {"Al": 0.0, "Hf": 0.0, "O": 0.38, "Y": 0.61}, "r²SCAN": {"Al": 0.0, "Hf": 0.0, "O": 0.38, "Y": 0.61}, "PBEsol": {"Al": 0.01, "Hf": 0.0, "O": 0.39, "Y": 0.6}}, "isotopes": {"²⁷Al": {"I": "5/2", "γ/2π_MHz/T": 11.103, "Q_barn": 0.1466, "natural_abundance_percent": 100.0, "tests_on_radicals": {"with s-like spin": {"all_electron_a_in_HSE06_MHz": 640, "VASP's_error_percent": {"HSE06": -1, "r²SCAN": -5, "PBEsol": 0}}, "with pure p spin": {"all_electron_a_in_HSE06_MHz": -118, "VASP's_error_percent": {"HSE06": 4, "r²SCAN": 11, "PBEsol": -4}}, "VASP's_error_in_b_in_HSE06_percent": 0}}, "¹⁷⁷Hf": {"I": "7/2", "γ/2π_MHz/T": 1.728, "Q_barn": 3.37, "natural_abundance_percent": 18.6, "tests_on_radicals": {"with pure d spin": "none", "with s-like spin": {"all_electron_a_in_HSE06_MHz": 511, "VASP's_error_percent": {"HSE06": 10, "r²SCAN": 10, "PBEsol": 12}}, "VASP's_error_in_b_in_HSE06_percent": -7}}, "⁸⁹Y": {"I": "1/2", "γ/2π_MHz/T": -2.095, "natural_abundance_percent": 100.0, "tests_on_radicals": {"with pure d spin": "none", "with s-like spin": {"all_electron_a_in_HSE06_MHz": -782, "VASP's_error_percent": {"HSE06": 3, "r²SCAN": 4, "PBEsol": 3}}, "VASP's_error_in_b_in_HSE06_percent": 8}}, "¹⁷O": {"I": "5/2", "γ/2π_MHz/T": -5.774, "Q_barn": -0.0256, "natural_abundance_percent": 0.038, "tests_on_radicals": {"with s-like spin": {"all_electron_a_in_HSE06_MHz": -275, "VASP's_error_percent": {"HSE06": 3, "r²SCAN": 15, "PBEsol": 6}}, "with pure p spin": {"all_electron_a_in_HSE06_MHz": -58.8, "VASP's_error_percent": {"HSE06": 5, "r²SCAN": 69, "PBEsol": 19}}, "VASP's_error_in_b_in_HSE06_percent": 2}}}, "about_the_shells": "No symmetry was imposed on the runs. The approximate point group has those of the crystal's operations that keep the nearby atoms within 0.07 Å (0.2 Å in a flexible network, if its bonds match), and the main spins and their couplings within 15%, in HSE06 or on a mesh if one was run. Spins and tensors are averaged over it, since the supercell and its k-point often have less symmetry than the defect. Where they split like nuclei by more than that, the group found is too low. A shell is the nuclei of one element that lie about as far from the defect's middle and whose principal values match within about 5% of the largest, by symmetry or by chance. Its values are their mean, and its place, neighbours and axis are those of one of them. Only the defect's own atoms, those with the most spin and the most strongly coupled are given, and none that lies nearly as close to the defect's image in the next cell. The values are for one frozen structure, whose spin can be gathered on fewer atoms than ESR finds. A real centre that hops or tunnels between like distortions shows their average, and one on another of the host's sites may differ.", "approximate_point_group": "C1", "shells": [{"nucleus": "²⁷Al", "count": 1, "role": "the defect's own", "place_Å": "1.31 -0.03 -1.56", "from_the_nearest_atom_with_the_most_spin_Å": 3.37, "neighbours": "4 O at 1.81 to 1.88 Å", "spin_on_each_atom": {"HSE06": 0.003, "DD-PBE0": 0.003, "r²SCAN": 0.003, "PBEsol": 0.005}, "spin_in_its_sphere_in_HSE06": {"s": 0.002, "p": 0.001}, "isotropic_a_MHz": {"HSE06": 14.4, "DD-PBE0": 13.8, "r²SCAN": 15.3, "PBEsol": 23.3}, "axial_b_MHz": {"HSE06": 0.39, "DD-PBE0": 0.4, "r²SCAN": 0.39, "PBEsol": 0.38}, "principal_values_in_HSE06_MHz": [15.2, 14.1, 13.9], "axis_of_b_in_HSE06": "0.86 -0.51 0.01", "quadrupole_coupling_eQVzz/h_MHz": {"HSE06": 14.0, "DD-PBE0": 14.0, "r²SCAN": 13.3, "PBEsol": 13.6}, "η_in_HSE06": 0.24}, {"nucleus": "¹⁷⁷Hf", "count": 1, "role": "the defect's own", "place_Å": "-1.31 0.03 1.56", "from_the_nearest_atom_with_the_most_spin_Å": 5.19, "neighbours": "6 O at 2.00 to 2.20 Å", "spin_on_each_atom": {"HSE06": 0.004, "DD-PBE0": 0.003, "r²SCAN": 0.004, "PBEsol": 0.004}, "spin_in_its_sphere_in_HSE06": {"d": 0.003}, "isotropic_a_MHz": {"HSE06": 13.3, "DD-PBE0": 13.0, "r²SCAN": 14.7, "PBEsol": 21.4}, "axial_b_MHz": {"HSE06": 0.18, "DD-PBE0": 0.19, "r²SCAN": 0.2, "PBEsol": 0.14}, "principal_values_in_HSE06_MHz": [13.7, 13.2, 13.1], "axis_of_b_in_HSE06": "0.49 -0.33 0.81"}, {"nucleus": "⁸⁹Y", "count": 1, "role": "the one with the most spin in HSE06", "place_Å": "-1.34 0.11 -3.63", "neighbours": "6 O at 2.24 to 2.52 Å", "spin_on_each_atom": {"HSE06": 0.204, "DD-PBE0": 0.203, "r²SCAN": 0.204, "PBEsol": 0.193}, "spin_in_its_sphere_in_HSE06": {"s": 0.014, "p": 0.021, "d": 0.106, "f": 0.003}, "isotropic_a_MHz": {"HSE06": -60.6, "DD-PBE0": -60.5, "r²SCAN": -58.7, "PBEsol": -66.4}, "axial_b_MHz": {"HSE06": -2.1, "DD-PBE0": -2.17, "r²SCAN": -2.08, "PBEsol": -1.92}, "principal_values_in_HSE06_MHz": [-64.8, -58.8, -58.1], "axis_of_b_in_HSE06": "-0.44 0.66 0.61"}, {"nucleus": "⁸⁹Y", "count": 1, "place_Å": "-1.31 2.52 -0.74", "from_the_nearest_atom_with_the_most_spin_Å": 3.77, "neighbours": "6 O at 2.30 to 2.36 Å", "spin_on_each_atom": {"HSE06": 0.156, "DD-PBE0": 0.156, "r²SCAN": 0.152, "PBEsol": 0.141}, "spin_in_its_sphere_in_HSE06": {"s": 0.008, "p": 0.025, "d": 0.067, "f": 0.004}, "isotropic_a_MHz": {"HSE06": -34.1, "DD-PBE0": -34.4, "r²SCAN": -31.9, "PBEsol": -34.9}, "axial_b_MHz": {"HSE06": -3.34, "DD-PBE0": -3.4, "r²SCAN": -3.61, "PBEsol": -2.93}, "principal_values_in_HSE06_MHz": [-40.8, -31.3, -30.3], "axis_of_b_in_HSE06": "0.63 0.52 0.58"}, {"nucleus": "¹⁷O", "count": 1, "place_Å": "-2.22 3.89 -2.35", "from_the_nearest_atom_with_the_most_spin_Å": 4.09, "neighbours": "4 Y at 2.23 to 2.31 Å", "spin_on_each_atom": {"HSE06": 0.076, "DD-PBE0": 0.077, "r²SCAN": 0.075, "PBEsol": 0.069}, "spin_in_its_sphere_in_HSE06": {"s": 0.002, "p": 0.017}, "isotropic_a_MHz": {"HSE06": -21.4, "DD-PBE0": -22.0, "r²SCAN": -23.7, "PBEsol": -19.2}, "core's_part_of_a_in_HSE06_MHz": 2.63, "axial_b_MHz": {"HSE06": -4.15, "DD-PBE0": -4.26, "r²SCAN": -4.54, "PBEsol": -3.55}, "principal_values_in_HSE06_MHz": [-29.7, -17.6, -16.9], "axis_of_b_in_HSE06": "0.14 0.99 -0.04", "quadrupole_coupling_eQVzz/h_MHz": {"HSE06": -0.9, "DD-PBE0": -0.91, "r²SCAN": -0.95, "PBEsol": -0.86}, "η_in_HSE06": 0.93}, {"nucleus": "⁸⁹Y", "count": 1, "place_Å": "-4.24 0.06 -1.17", "from_the_nearest_atom_with_the_most_spin_Å": 3.8, "neighbours": "6 O at 2.26 to 2.35 Å", "spin_on_each_atom": {"HSE06": 0.121, "DD-PBE0": 0.121, "r²SCAN": 0.118, "PBEsol": 0.111}, "spin_in_its_sphere_in_HSE06": {"s": 0.005, "p": 0.019, "d": 0.053, "f": 0.004}, "isotropic_a_MHz": {"HSE06": -20.9, "DD-PBE0": -21.1, "r²SCAN": -18.6, "PBEsol": -22.9}, "axial_b_MHz": {"HSE06": -2.59, "DD-PBE0": -2.64, "r²SCAN": -2.79, "PBEsol": -2.34}, "principal_values_in_HSE06_MHz": [-26.1, -18.7, -17.9], "axis_of_b_in_HSE06": "0.52 0.71 -0.48"}, {"nucleus": "⁸⁹Y", "count": 1, "place_Å": "-3.84 2.95 -3.68", "from_the_nearest_atom_with_the_most_spin_Å": 3.79, "neighbours": "6 O at 2.24 to 2.38 Å", "spin_on_each_atom": {"HSE06": 0.111, "DD-PBE0": 0.112, "r²SCAN": 0.108, "PBEsol": 0.102}, "spin_in_its_sphere_in_HSE06": {"s": 0.004, "p": 0.016, "d": 0.049, "f": 0.004}, "isotropic_a_MHz": {"HSE06": -16.8, "DD-PBE0": -17.0, "r²SCAN": -14.1, "PBEsol": -18.2}, "axial_b_MHz": {"HSE06": -2.26, "DD-PBE0": -2.3, "r²SCAN": -2.4, "PBEsol": -2.04}, "principal_values_in_HSE06_MHz": [-21.3, -14.9, -14.1], "axis_of_b_in_HSE06": "0.52 -0.49 0.70"}, {"nucleus": "¹⁷O", "count": 1, "place_Å": "-2.66 0.89 0.24", "from_the_nearest_atom_with_the_most_spin_Å": 4.16, "neighbours": "1 Hf at 2.08 Å and 3 Y at 2.27 to 2.33 Å", "spin_on_each_atom": {"HSE06": 0.054, "DD-PBE0": 0.055, "r²SCAN": 0.053, "PBEsol": 0.048}, "spin_in_its_sphere_in_HSE06": {"s": 0.002, "p": 0.009}, "isotropic_a_MHz": {"HSE06": -14.4, "DD-PBE0": -14.8, "r²SCAN": -16.2, "PBEsol": -13.0}, "core's_part_of_a_in_HSE06_MHz": 1.33, "axial_b_MHz": {"HSE06": -2.41, "DD-PBE0": -2.48, "r²SCAN": -2.72, "PBEsol": -1.97}, "principal_values_in_HSE06_MHz": [-19.2, -12.1, -11.9], "axis_of_b_in_HSE06": "0.12 -0.25 0.96", "quadrupole_coupling_eQVzz/h_MHz": {"HSE06": -0.88, "DD-PBE0": -0.89, "r²SCAN": -0.95, "PBEsol": -0.88}, "η_in_HSE06": 0.51}], "agreement_between_methods": {"about": "Each is against HSE06. The overlap is 1 − Σ|s − s′|/Σ(|s| + |s′|) over all atoms, and is 1 where their spins are the same. The counts and the mean are over the shells above that have a principal value of 5 MHz or more in HSE06, and the mean is of the changes' sizes, in the principal value whose axis lies nearest to that of HSE06's largest. DD-PBE0 has nearly HSE06's share of exact exchange in this host, so their agreement is little test.", "DD-PBE0": {"overlap_of_the_atoms'_spins": 1.0, "shells_with_the_same_sign_of_a": "8 of 8", "same_strongest_shell": true, "mean_change_in_the_largest_principal_value_percent": 2}, "r²SCAN": {"overlap_of_the_atoms'_spins": 0.98, "shells_with_the_same_sign_of_a": "8 of 8", "same_strongest_shell": true, "mean_change_in_the_largest_principal_value_percent": 8}, "PBEsol": {"overlap_of_the_atoms'_spins": 0.92, "shells_with_the_same_sign_of_a": "8 of 8", "same_strongest_shell": true, "mean_change_in_the_largest_principal_value_percent": 20}}, "host_crystal": {"space_group": "Ia-3", "primitive_cell_Å": ["5.3045 5.3045 5.3045", "5.3045 -5.3045 -5.3045", "-5.3045 5.3045 -5.3045"], "supercell_matrix": [[-1, 1, 0], [0, -1, 1], [1, 2, 1]], "nearest_image_Å": 15}, "run_times": ["a rough start in PBEsol or PBEsol+U, an HSE06 relaxation, and the couplings in HSE06 and then in the three other methods, in VASP (160 atoms): 4,789 s on 32 vCPUs (Intel Xeon)."]}